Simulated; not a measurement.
{"formula": "AsOCl", "space_group": "C2", "property": "refractive index and optical absorption", "method": {"name": "r²SCAN+rVV10 by independent particles, moved to HSE06's gap, without excitons, local fields, phonons or spin–orbit coupling", "program": "dft", "known_error": "In our tests on 54 crystals with direct gaps over 1.2 eV, it missed the refractive index measured below the gap by 3% on average, while Abbe numbers were about a quarter too high, and absorption near the edge was often only half the measured."}, "notes": ["Local fields would lower the index and the absorption most for light polarised perpendicular to its chains.", "Coordinates of k are in the reciprocal axes of the conventional cell.", "The remaining notes are on the crystal's structure and ground state.", "The gap in r²SCAN+rVV10 is typically 20 to 30% too narrow, by our tests."], "values": {"refractive_index_at_long_wavelengths": 1.9, "electronic_permittivity": 3.62, "refractive_index_at_589_nm": 1.95, "refractive_index_at_589_nm_by_polarisation": {"at 46° from c": 1.81, "along b": 1.91, "at 30° from a": 2.12}, "birefringence_at_long_wavelengths": 0.267, "birefringence_at_589_nm": 0.307, "abbe_number": 26, "onset_of_direct_absorption_at_1_per_μm_eV": 4.42, "onset_above_band_gap_eV": 0.01, "onset_of_direct_absorption_at_10_per_μm_eV": 4.91, "direct_absorption_at_589_nm_per_μm": 0, "efficiency_of_an_ideal_solar_cell_0.5_μm_thick_by_direct_absorption_percent": 0.0}, "structure": {"cell": {"a": 10.15, "b": 4.467, "c": 5.886, "beta": 105.63}, "sites": [["As", "4c", 0.2011, 0, 0.3044], ["O", "4c", 0.231, 0.3796, 0.3951], ["Cl", "4c", 0.108, 0.4411, 0.814]], "relaxed_in": "r²SCAN+rVV10", "starting_structure": "a calculated one from the Alexandria database"}, "ground_state": {"method": "r²SCAN+rVV10", "program": "dft", "energy_above_hull_meV_per_atom": 0, "magnetic_order": "none"}, "notes_on_the_results": {"notes": ["Every transition is moved up by 0.79 eV, which makes the least direct gap 4.42 eV, as in HSE06. That is also its band gap, to within 0.02 eV.", "The transition across r²SCAN+rVV10's least direct gap, at the zone-boundary point k = (1, 0, −0.5), is allowed: its Kane energy 2|p|²/m is 2.42 eV, as a mean over polarisations.", "Some polarisation reaches 1 per μm at 4.42 eV, and at 5.36 eV all of them do, a spread of 0.94 eV. The first polarisation lies at 16° from a and the last at 48° from c, 74° apart.", "Up to 11 eV, the mean ε₂, smoothed by 0.1 eV, has peaks of 4.4 at 6.8 eV, 3.6 at 8.5 eV and 3.9 at 9.6 eV.", "The onsets share the error of HSE06's gap. In our tests on crystals other than halides to which it gave 4 to 6 eV, HSE06 missed 14 measured band gaps by 0.4 eV on average, nearly always too narrow, and 28 edges of absorption by as much, either way.", "The remaining notes are on the crystal's structure and ground state.", "The crystal's relaxation began in space group P1 with 6 atoms in the primitive cell, and ended within 0.03 Å of the higher symmetry of space group C2."]}, "run_times": {"this_property": ["HSE06 single point with band energies (6 atoms, 48 k-points, bands at 1 k-point): 18 s on 16 vCPUs (Intel Xeon).", "r²SCAN+rVV10 single point with independent-particle optics (6 atoms, 140 k-points, 53 bands, k·p interpolation between the k-points): 46 s on 4 vCPUs (Intel Xeon).", "r²SCAN+rVV10 single point with independent-particle optics (6 atoms, 140 k-points, 1 k-point for the optics, 14 empty bands): 37 s on 4 vCPUs (Intel Xeon).", "Together these used 10 vCPU-minutes."]}}